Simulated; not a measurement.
{"formula": "Ba5Cd2Sb4O2", "space_group": "C2/m", "property": "refractive index and optical absorption", "method": {"name": "r²SCAN+rVV10 by independent particles, moved to HSE06's gap, without excitons, local fields, phonons or spin–orbit coupling", "program": "dft", "known_error": "In our tests on 54 crystals with direct gaps over 1.2 eV, it missed the refractive index measured below the gap by 3% on average, while Abbe numbers were about a quarter too high, and absorption near the edge was often only half the measured."}, "notes": ["Coordinates of k are in the reciprocal axes of the conventional cell."], "caution": "Some of these results are doubtful; see the notes after them.", "structure": {"cell": {"a": 17.197, "b": 4.945, "c": 12.218, "beta": 132.47}, "sites": [["Ba", "2a", 0, 0, 0], ["Ba", "4i", 0.0268, 0, 0.7043], ["Ba", "4i", 0.3021, 0, 0.6507], ["Cd", "4i", 0.2612, 0, 0.1239], ["Sb", "4i", 0.3649, 0, 0.0097], ["Sb", "4i", 0.3926, 0, 0.4348], ["O", "4i", 0.126, 0, 0.3062]], "relaxed_in": "r²SCAN+rVV10", "starting_structure": "a measured one from the Crystallography Open Database"}, "values": {"refractive_index_at_long_wavelengths": 3.26, "electronic_permittivity": 10.6, "refractive_index_at_589_nm": 3.7, "refractive_index_at_589_nm_by_polarisation": {"at 23° from c": 3.69, "along b": 3.65, "at 20° from a": 3.77}, "birefringence_at_long_wavelengths": 0.442, "birefringence_at_589_nm": 0.113, "abbe_number": null, "onset_of_direct_absorption_at_1_per_μm_eV": 0.47, "onset_above_band_gap_eV": 0.07, "onset_of_direct_absorption_at_10_per_μm_eV": 2.01, "direct_absorption_at_589_nm_per_μm": 12, "efficiency_of_an_ideal_solar_cell_0.5_μm_thick_by_direct_absorption_percent": 8.1}, "ground_state": {"method": "r²SCAN+rVV10", "program": "dft", "energy_above_hull_meV_per_atom": 0, "magnetic_order": "none"}, "notes_on_the_results": {"notes": ["Every transition is moved up by 0.26 eV, which makes the least direct gap 0.47 eV, as in HSE06. The band gap in HSE06 is 0.40 eV, and without phonons nothing is absorbed between the two.", "The transition across r²SCAN+rVV10's least direct gap, at the zone-boundary point k = (1, 0, −0.5), is weak: its Kane energy 2|p|²/m is 0.70 eV, as a mean over polarisations. The first transition at that point whose mean Kane energy is 1 eV or more lies 2.03 eV higher.", "Some polarisation reaches 1 per μm at 0.47 eV, and at 1.29 eV all of them do, a spread of 0.82 eV. The first polarisation lies along b and the last along b, 0° apart. In between, the strongest absorption falls back to 1.2 per μm, at 1.11 eV.", "Up to 7 eV, the mean ε₂, smoothed, has peaks of 2.3 at 0.6 eV and 16 at 3.8 eV.", "Light of 589 nm lies above the direct gap, so the index there is the real part of a complex one, which we haven't tested and which can change fast with the wavelength. The mean index rises by 0.1390 from 656 to 486 nm, for an Abbe number of 19.5, which doesn't count, since the crystal absorbs at or near those wavelengths.", "Sunlight (AM1.5G) offers 67.0 mA/cm² above the band gap of 0.40 eV, of which a film 500 nm thick on a mirror, with no reflection at its front, absorbs 57.3 by direct transitions. With only the radiative loss of a perfect absorber with that gap, a film's efficiency would be 8.1%. That is as uncertain as the absorption near the edge.", "The shift exceeds the gap that it corrects, so the strength of the absorption near the edge is uncertain. Local fields, which are strong in a molecule or a molecular ion, would lower the index most along its bonds, and can halve the birefringence. If p, d or f levels of Sb form a band edge, spin–orbit coupling mixes them, which can brighten a weak or forbidden transition, though not one that parity forbids, and can shrink the spread between polarisations.", "The onsets share the error of HSE06's gap. In our tests on 27 semiconductors to which it gave under 1 eV, HSE06 missed the measured gap by 0.2 eV on average.", "The remaining notes are on the crystal's structure and ground state.", "In r²SCAN+rVV10, a gap as narrow as this crystal's is often half the real one, or less."]}, "run_times": {"this_property": ["HSE06 single point with band energies, 2 runs (13 atoms, 60 k-points): 31 s (bands at 2 k-points) and 32 s (bands at 5 k-points) on 32 vCPUs (AMD EPYC).", "r²SCAN+rVV10 single point with independent-particle optics, 2 runs (13 atoms, 81 k-points): 17 s (1 k-point for the optics, 43 empty bands) and 25 min (93 empty bands) on 16 vCPUs (AMD EPYC).", "Together these used 7.3 vCPU-hours."]}}